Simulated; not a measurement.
{"material": "rutile TiO₂ with 4 Te for Ti in 8 formula units, with its cations in a quasi-random order, stress-free", "wanted": "its permittivity, soft modes and gap, as a capacitor's dielectric", "series": ["rutile TiO₂ with 4 M for Ti in 8 formula units, with its cations in a quasi-random order, stress-free: M changes", "rutile TiO₂ with n times 1 Te for Ti, with its cations in a quasi-random order, stress-free: the share changes"], "method": "Plane-wave PAW DFT in VASP 6.6.1 (a patched build, r10 and r13), at 0 K and without spin, in a neutral periodic cell, Ti₄Te₄O₁₆. It has a cutoff of 600 eV, mostly the GW potentials, a correction for Pulay stress, and 16 k-points, moved a quarter of a step off Γ. Its cations' order is the one in that cell whose pair correlations are nearest to a random alloy's. The learned potential PET-MAD searched for distortions from 34 shaken starts, and PBEsol relaxed its lowest 3 minima and went on from the lowest. As the cell repeats, its added Te atoms form an endless network of sites under 4.7 Å apart. Each functional relaxed the atoms and the lattice itself, and went on downhill wherever a vibration at Γ was unstable, alone or with a strain, whose stiffness was taken from the learned potential. So only distortions with this cell's period were tried. Force constants are by central differences: along all 69 directions in PBEsol, and along the soft and polar ones (34 in r²SCAN+rVV10 and 20 in the LDA) in the others, with PBEsol's between the rest. Optical permittivities and Born charges are by perturbation theory, which VASP doesn't have for meta-GGAs. So each permittivity that is labelled r²SCAN+rVV10 has that functional's structure and forces, but PBEsol's optical part and Born charges on that structure. For fields of 1 MV/cm, the atoms are relaxed at fixed strain under the field's forces on their zero-field Born charges, with the symmetry that the field leaves. Gaps are on a finer mesh through Γ. A hybrid's is for the r²SCAN+rVV10 structure, as PBEsol's gap there plus the hybrid's change from it on a coarse mesh. The dielectric-dependent hybrid is PBE0 with its share of exact exchange set to 1 over PBEsol's mean optical permittivity there.", "definitions": "Permittivities are relative and at fixed strain, for one domain with classical ions at 0 K, and have no part from moving walls, hopping defects or carriers. a, b and c are the conventional axes of the ideal rutile structure, as this cell deforms them. Where it shears them, values along a, b and c are along the three perpendicular directions that lie nearest to them. A mean is a third of the trace. A numerical range is for every force constant being 0.1 eV/Å² stiffer or softer, and a permittivity is given as over a value where a direction that carries a dipole is too flat to resolve. The permittivity between two fields is the change in electric displacement over the change in field, each applied to the relaxed cell. An axis's soft mode is the lowest transverse vibration that gives at least a tenth of the ions' permittivity along it, or else the one that gives most. Where several give about a tenth, a slight change in the forces can change which that is. A negative frequency is an imaginary one. A polar distortion is one that allows a polarisation which the ions on their ideal sites wouldn't, and may be only a dopant's off-centring. Shifts are from the nearest ideal sites, less the anions' mean shift. Their polarisation has no part from the electrons, and includes that of the atoms that move around a dopant or vacancy, which isn't ferroelectricity. Space groups hold within 0.012 Å, and coordinations are Hoppe's effective ones. A cell's framework is the bonds of the cations on Ti's sites, up to 1.3 times each one's mean length. The cell counts as its phase while it keeps most of the ideal framework's bonds, gains few others, and keeps roughly its shape, so it may be tilted, distorted, or rebuilt around a dopant.", "known_errors": ["Against measurements, where the first method is judged by marks that were set beforehand. In these checks alone, a cell with any polar distortion counts as having a 1/ε of 0, since none of the measured crystals is ferroelectric.", "1/ε of rutile, anatase, SnO₂ and GeO₂ at room temperature, in r²SCAN+rVV10, PBEsol and the LDA: 7 values are off by a mean 27%, 31% and 21%, or with signs −23%, −31% and −19% (mark 20%). That misses.", "1/ε of rutile, titanates and BaZrO₃ under 50 K, in r²SCAN+rVV10, PBEsol and the LDA: 6 values are off by a mean 32%, 49% and 31%, or with signs −27%, −49% and −2.7% (mark 20%). That misses.", "1/ε between undoped oxides or their axes, in r²SCAN+rVV10, PBEsol and the LDA: 20 changes are off by 23%, 24% and 26% of their mean size (mark 50%); the sign is right in 20, 20 and 20 of 20 (mark 80%). That passes. Scored again afterwards, with each polar cell's own permittivity: 20 changes are off by 24%, 26% and 26% of their mean size; the sign is right in 20, 19 and 20 of 20.", "1/ε with doping or alloying, in rutile, perovskites and MgO, where Al in rutile has only a sign, in r²SCAN+rVV10, PBEsol and the LDA: 7 changes are off by 132%, 122% and 136% of their mean size (mark 50%); the sign is right in 8, 5 and 7 of 10 (mark 80%). That misses. Scored again afterwards, with each polar cell's own permittivity: 7 changes are off by 62%, 72% and 63% of their mean size; the sign is right in 8, 6 and 7 of 10.", "SrTiO₃'s permittivity between ±1 MV/cm at room temperature, from a fit that is probably extrapolated, and which of two directions in rutile a field lowers more, in r²SCAN+rVV10, PBEsol and the LDA: 1 value is off by 39%, 54% and 17%, or with signs 39%, 54% and 17% (mark 30%); the sign is right in 1, 1 and 1 of 1 (mark 100%). That misses.", "Undoped oxides' soft modes at room temperature, in r²SCAN+rVV10, PBEsol and the LDA: 11 values are off by a mean 17%, 27% and 15%, or with signs −14%, −27% and −9% (mark 15%). That misses.", "Undoped oxides' lattice constants at room temperature, in r²SCAN+rVV10, PBEsol and the LDA: 12 values are off by a mean 0.2%, 0.3% and 1.2%, or with signs −0.2%, −0.3% and −1.2% (mark 0.5%). That passes.", "Undoped oxides' optical permittivity, which for the first method is PBEsol's on its structure, in r²SCAN+rVV10, PBEsol and the LDA: 7 values are off by a mean 15%, 16% and 15%, or with signs 15%, 16% and 15% (mark 10%). That misses.", "Undoped oxides' gaps, mostly optical ones, in HSE06, the dielectric-dependent hybrid, r²SCAN+rVV10, PBEsol and the LDA: 18 values are off by a mean 8%, 6%, 29%, 42% and 40%, or with signs −2.6%, 3.0%, −29%, −42% and −40% (mark 10%); 11 changes are off by 38%, 20%, 38%, 48% and 43% of their mean size (mark 50%); the sign is right in 10, 11, 10, 9 and 10 of 11 (mark 80%). That passes.", "Undoped rutile TiO₂ is much too soft here. Its permittivity in r²SCAN+rVV10 is about 270 along a and 440 along c, against a measured 90 and 167 at room temperature, and 115 and 251 at 4 K (Samara and Peercy). So it probably turns polar too readily with strain or dopants. In PBEsol even the stress-free crystal distorts, by its vibration at (½, ½, ¼), which the real one doesn't.", "A ferroelectric cell's permittivity is that of one frozen domain. So a dopant or strain that makes it more polar can lower it here, and yet raise it at room temperature, by bringing the Curie point nearer. No such permittivity has a check against measurements.", "A finer k-mesh moved a soft mode's force constant by up to 0.1 eV/Å² in rutile, anatase and SrTiO₃, which is about 3% of a permittivity of 100, and 30% of one of 1,000. Equivalent axes can differ by as much. Four cases were repeated whole on finer meshes, which moved their gaps by under 1%.", "In the first 63 repeats in Quantum ESPRESSO, with other potentials, PBEsol's 1/ε differed by a median 3%. Soft crystals differed more: KTaO₃'s permittivity was about 330 here and 2,500 there, and BaO's 109 and 75.", "A doped cell is one arrangement, and not an average over them. So the arrangement, and the cell's shape, can decide the sign of a change, and of a trend with the share.", "The learned potential slightly favours polar forms. Of the first 135 cells that were searched again from another seed, two ended lower, by 1 and 4 meV per formula unit. "], "doubts": ["Some of these results are doubtful; see the notes after them."], "static_permittivity_along_a_b_c": {"r²SCAN+rVV10": [40.0, 33.4, 36.8], "PBEsol": [32.6, 30.1, 48.6], "LDA": [35.0, 33.1, 61.1]}, "mean_static_permittivity": {"r²SCAN+rVV10": 36.7, "PBEsol": 37.1, "LDA": 43.0}, "principal_static_permittivities": {"r²SCAN+rVV10": [29.7, 40.0, 40.5], "PBEsol": [21.4, 38.1, 51.8], "LDA": [24.2, 39.6, 65.4]}, "optical_permittivity_along_a_b_c": {"PBEsol on the r²SCAN+rVV10 structure": [6.16, 6.23, 7.1], "PBEsol": [6.18, 6.21, 7.77], "LDA": [6.51, 6.56, 8.39]}, "along c (the most polarisable axis in PBEsol)": {"static_permittivity's_numerical_range": {"r²SCAN+rVV10": [36.1, 37.7], "PBEsol": [47.3, 50.1], "LDA": [59.3, 63.1]}, "permittivity_between_fields_of_±1_MV_per_cm": {"r²SCAN+rVV10": 36.8, "PBEsol": 48.6, "LDA": 61.6}, "polarisation_gained_in_each_field_uC_per_cm2": {"r²SCAN+rVV10": [3.08, 3.27], "PBEsol": [4.06, 4.37], "LDA": [5.08, 5.65]}, "energy_stored_in_each_field_J_per_cm3": {"r²SCAN+rVV10": [1.51, 1.66], "PBEsol": [2.0, 2.21], "LDA": [2.49, 2.89]}}, "soft_mode_along_a_b_c_per_cm": {"r²SCAN+rVV10": [191, 248, 191], "PBEsol": [202, 197, 202], "LDA": [207, 248, 153]}, "its_share_of_the_ions'_permittivity": {"r²SCAN+rVV10": [0.14, 0.13, 0.08], "PBEsol": [0.07, 0.14, 0.13], "LDA": [0.15, 0.15, 0.13]}, "the_cell's_lowest_and_highest_optical_vibration_per_cm": {"PBEsol": [63, 793]}, "gap_eV": {"r²SCAN+rVV10": 2.33, "PBEsol": 2.17, "LDA": 2.02, "HSE06": 3.36, "dielectric-dependent hybrid": 3.32}, "dielectric-dependent_hybrid's_share_of_exact_exchange": 0.154, "space_group": {"r²SCAN+rVV10": "P1, with a polar distortion", "PBEsol": "P1, with a polar distortion", "LDA": "P1, with a polar distortion"}, "a_b_c_A": {"r²SCAN+rVV10": [4.739, 4.839, 3.308], "PBEsol": [4.822, 4.861, 3.247], "LDA": [4.75, 4.771, 3.209]}, "angles_deg": {"r²SCAN+rVV10": [93.5, 90.6, 88.4], "PBEsol": [92.5, 91.1, 87.4], "LDA": [91.9, 90.7, 87.8]}, "volume_per_formula_unit_A3": {"r²SCAN+rVV10": 37.84, "PBEsol": 37.97, "LDA": 36.3}, "mean_polar_shift_of_Ti_along_a_b_c_A": {"r²SCAN+rVV10": [-0.107, -0.134, 0.197], "PBEsol": [-0.141, -0.142, 0.161], "LDA": [-0.128, -0.123, 0.128]}, "polarisation_of_the_ions'_shifts_by_formal_charges_uC_per_cm2": {"r²SCAN+rVV10": 30.1, "PBEsol": 27.7, "LDA": 22.5}, "what_explains_them_in_r²SCAN+rVV10": {"by_element": {"Ti": {"mean_bond_A": 1.905, "shortest_bond_A": 1.729, "coordination": 4.5, "largest_shift_A": 0.38, "mean_PBEsol_born_charge_along_a_b_c_e": [5.39, 5.16, 6.0]}, "Te": {"mean_bond_A": 1.976, "shortest_bond_A": 1.875, "coordination": 3.6, "largest_shift_A": 0.34, "mean_PBEsol_born_charge_along_a_b_c_e": [5.37, 5.52, 5.91]}, "O": {"largest_shift_A": 0.59, "mean_PBEsol_born_charge_along_a_b_c_e": [-2.69, -2.67, -2.98]}}, "framework's_bonds": {"ideal": 48, "lost": 6, "new": 0}, "valence_edge": {"over_the_mean_potential_at_the_oxygen_cores_eV": 123.48, "elements'_shares": {"O": 0.67, "Te": 0.23, "Ti": 0.1}}, "conduction_edge": {"over_the_mean_potential_at_the_oxygen_cores_eV": 125.81, "elements'_shares": {"Ti": 0.85, "O": 0.1, "Te": 0.05}}}, "changes": {"from": "rutile TiO₂, stress-free", "1000 over the mean static permittivity": {"r²SCAN+rVV10": 24.1, "PBEsol": 24.9, "LDA": 19.1, "methods_agree_on_the_sign": "yes"}, "the permittivity between fields of ±1 MV/cm along the most polarisable axis": {"r²SCAN+rVV10": -267.2, "PBEsol": -366.4, "LDA": -210.4, "methods_agree_on_the_sign": "yes"}, "the gap, in eV": {"r²SCAN+rVV10": 0.12, "PBEsol": 0.3, "LDA": 0.18, "HSE06": -0.04, "dielectric-dependent hybrid": 0.32, "methods_agree_on_the_sign": "no"}}, "r²SCAN+rVV10_structure": {"cell_A": [[4.805, 4.904, -0.176], [4.671, -4.768, 0.128], [-4.709, 0.127, -6.589]], "fractional_positions": {"Ti": "0.3521 0.8429 0.7141; 0.0812 0.6073 0.2083; 0.8631 0.3680 0.7391; 0.4592 0.5176 0.9976", "Te": "0.2603 0.2424 0.5304; 0.6069 0.1142 0.2065; 0.9959 0.0115 0.0029; 0.7393 0.7534 0.4988", "O": "0.3749 0.1844 0.7601; 0.3889 0.6042 0.7897; 0.0951 0.7158 0.5054; 0.4708 0.7454 0.5244; 0.0879 0.3180 0.2113; 0.1497 0.9257 0.3130; 0.1992 0.5245 0.0143; 0.9131 0.0908 0.7947; 0.8411 0.6324 0.6840; 0.6059 0.2133 0.5606; 0.9887 0.2418 0.5534; 0.6058 0.4619 0.2286; 0.3221 0.0239 0.9906; 0.6868 0.0173 0.9817; 0.5896 0.8175 0.1896; 0.8222 0.5260 0.0008"}}, "notes_on_the_results": {"doubts": ["The functionals end in different forms of the rutile cell, whose framework's bonds number 42 in r²SCAN+rVV10, 45 in PBEsol and 47 in the LDA.", "In r²SCAN+rVV10, PBEsol and the LDA the cell is polar, so its permittivity may be a frozen ferroelectric's, and far from that at room temperature."]}, "run_times": ["a search with the learned potential PET-MAD, 4 runs (24 atoms): 77 to 175 s each on 16 vCPUs (AMD EPYC, Intel Xeon).", "PBEsol relaxation in VASP, 12 runs (24 atoms): 100 to 859 s each on 16 vCPUs (AMD EPYC, Intel Xeon).", "PBEsol forces on displaced atoms in VASP, 18 runs (24 atoms): 629 to 1,726 s each on 16 vCPUs (AMD EPYC, Intel Xeon).", "r²SCAN+rVV10 relaxation in VASP, 7 runs (24 atoms): 551 to 1,337 s each on 16 vCPUs (AMD EPYC, Intel Xeon).", "PBEsol permittivity and Born charges by perturbation theory in VASP, 3 runs (24 atoms): 1,475 to 2,721 s each on 16 vCPUs (AMD EPYC).", "r²SCAN+rVV10 forces on displaced atoms in VASP, 25 runs (24 atoms): 706 to 1,454 s each on 16 vCPUs (AMD EPYC, Intel Xeon).", "LDA relaxation in VASP, 5 runs (24 atoms): 250 to 523 s each on 16 vCPUs (AMD EPYC).", "LDA forces on displaced atoms in VASP, 9 runs (24 atoms): 205 to 1,018 s each on 16 vCPUs (AMD EPYC, Intel Xeon).", "r²SCAN+rVV10 relaxation under constant forces in VASP, 4 runs (24 atoms): 984 to 1,303 s each on 16 vCPUs (AMD EPYC).", "r²SCAN+rVV10 levels on a fine mesh in VASP (24 atoms): 469 s on 16 vCPUs (AMD EPYC).", "PBEsol relaxation under constant forces in VASP, 2 runs (24 atoms): 278 to 342 s each on 16 vCPUs (AMD EPYC).", "PBEsol levels on a fine mesh in VASP, 5 runs (24 atoms): 203 to 422 s each on 16 vCPUs (AMD EPYC, Intel Xeon).", "LDA permittivity and Born charges by perturbation theory in VASP (24 atoms): 1,922 s on 16 vCPUs (AMD EPYC).", "LDA relaxation under constant forces in VASP, 2 runs (24 atoms): 250 to 260 s each on 16 vCPUs (AMD EPYC).", "LDA levels on a fine mesh in VASP (24 atoms): 204 s on 16 vCPUs (AMD EPYC).", "HSE06 single point in VASP, 4 runs (24 atoms): 720 to 1,103 s each on 32 vCPUs (AMD EPYC).", "dielectric-dependent hybrid single point in VASP (24 atoms): 619 s on 32 vCPUs (Intel Xeon)."]}